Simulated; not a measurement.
{"formula": "TlSrSbI6", "space_group": "P312", "property": "Mössbauer parameters", "of": {"nucleus": "121Sb"}, "method": {"name": "r²SCAN+rVV10", "program": "dft", "known_error": "In our tests its isomer shifts missed 16 measured ones by 0.5 mm/s on average, and its quadrupole couplings missed 83 measured ones of various elements, three of them Sb's, by 10% in the median."}, "notes": ["The parameters are for atoms at rest. Velocities are for the γ ray of 37.13 keV. The coupling is eQVzz, for the ground level's tabulated quadrupole moment Q of −543 mb (Stone, IAEA, INDC(NDS)-0833, 2021).", "The isomer shift is against InSb, from the density at the nucleus by a straight line that is fitted to the measured shifts of 16 sites. In our tests that line put InSb itself at +0.47 mm/s, and not at zero. How well it ranks similar crystals hasn't been tested.", "Spin–orbit coupling is left out, which can move the gradients at and beside Tl, Sb and I. In our tests it moved some heavy elements' by next to nothing, and Bi's in Bi₂Se₃ by over half.", "The remaining notes are on the crystal's structure and ground state.", "Without spin–orbit coupling, the gap in r²SCAN+rVV10 of a halide of Tl or Pb is typically about 10% too narrow.", "With spin–orbit coupling a gap in r²SCAN+rVV10 is usually too narrow, so it needn't be nearer the real one than the gap without."], "structure": {"cell": {"a": 8.022, "c": 7.325}, "sites": [["Tl", "1a", 0, 0, 0], ["Sr", "1d", "1/3", "2/3", 0.5], ["Sb", "1f", "2/3", "1/3", 0.5], ["I", "6l", 0.369, 0.0219, 0.7452]], "relaxed_in": "r²SCAN+rVV10", "starting_structure": "a calculated one from the Alexandria database"}, "values": {"sites": {"Sb": {"isomer_shift_mm_per_s": -8.45, "quadrupole_coupling_mm_per_s": 0.01, "Vzz_1e21_V_per_m2": -0.016, "asymmetry": 0, "Vzz_axis": "along c"}}}, "ground_state": {"method": "r²SCAN+rVV10", "program": "dft", "energy_above_hull_meV_per_atom": 47, "magnetic_order": "none"}, "notes_on_the_results": {"notes": ["By Löwdin's projections, Sb's valence shell holds 1.97 s and 2.38 p electrons, of which the p orbital along the axis of Vzz holds 0.80 electrons, and the two across it 0.79 each on average. These counts move charge from anions to cations, so they compare only between sites with like neighbours, and to about 0.03 electron. In our tests an imbalance of under 0.2 electron followed the gradient poorly. In a few test crystals an s electron was worth about −19 mm/s of shift, and a p electron +1."]}, "run_times": {"this_property": ["r²SCAN+rVV10 single point with electric field gradients (9 atoms, 5×5×5 k-mesh): 61 s on 4 vCPUs (Intel Xeon).", "r²SCAN+rVV10 single point (9 atoms, 5×5×5 k-mesh): 74 s on 4 vCPUs (Intel Xeon).", "Together these used 9.0 vCPU-minutes."]}}